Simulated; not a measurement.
{"formula": "Sr5Ca4", "space_group": "I4/mmm", "property": "magnetic moments under pressure", "method": {"name": "r²SCAN, from cells of slightly less and more volume with the shape and atoms relaxed, at 0 K", "program": "dft", "known_error": "In our tests of r²SCAN on three strongly magnetic metals, the net moment's fall with pressure was within 12% of the measured one in two of them, but three times too small in YFe₂, and in 29 crystals whose d ln m/d ln V was 1 or more, another meta-GGA found no magnetic order in half, and typically differed by a factor of two in the rest."}, "caution": "Some of these results are doubtful; see the notes after them.", "structure": {"cell": {"a": 12.451, "c": 5.841}, "sites": [["Sr", "2a", 0, 0, 0], ["Sr", "8i", 0.3278, 0, 0], ["Ca", "8h", 0.3331, 0.3331, 0]], "relaxed_in": "r²SCAN", "starting_structure": "a calculated one from the Alexandria database"}, "values": {"log_moment_slope_with_log_volume": null, "hydrostatic_bulk_modulus_GPa": 14.0}, "ground_state": {"method": "r²SCAN", "program": "dft", "energy_above_hull_meV_per_atom": 29, "magnetic_order": "ferromagnetic", "kind_of_order_is_decided_in_this_method": false}, "notes_on_the_results": {"notes": ["With 2% less and more volume (steps of 0.02 in ln V), and the shape and atoms relaxed, in the same magnetic order, the pressure changes by +0.29 and −0.27 GPa, which is a bulk modulus of 14.0 GPa. Each 1% of volume changes a by 0.34% and c by 0.32%.", "The integral of the spin density's size, which is 0.10 μB per atom, changes by +6.80% when squeezed and by −15.92% when stretched. Those make no single slope, as where the spin state changes. The squeezed side alone gives a d ln m/d ln V of −3.40 and the stretched side −7.96, and neither counts as a result.", "Its elastic constants didn't settle whether the structure is mechanically stable, and these results are for it with its symmetry kept.", "The remaining notes are on the crystal's structure and ground state.", "The magnetic order is undecided, since the lowest states are too close to rank with confidence. DFT often gives a metal weak moments that the real one lacks, so this one's may not be real."]}, "run_times": {"this_property": ["r²SCAN relaxation in a fixed cell, 7 runs (9 atoms, 192 k-points, spin-polarised): from 45 s (1 step) to 87 s (3 steps) on 16 vCPUs (Intel Xeon), summing to 7.6 min."]}}